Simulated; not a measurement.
{"formula": "CuNb2O6", "space_group": "Pbcn", "property": "magnetic ordering temperature, exchange couplings and magnons", "method": {"name": "r²SCAN fit to collinear orders' energies, with a classical Monte Carlo", "program": "The DFT code and UppASD 6.0.2", "known_error": "On insulators in our tests, it came within a quarter of the measured ordering temperature for 8 of 17, and was mostly too high."}, "notes": ["The couplings are from the energies of collinear orders, with the relaxed crystal held. 13 runs were made, in cells of up to 72 atoms. The k-meshes have 16 to 24 points.", "The Curie–Weiss temperature is much rougher than an ordering temperature, and can have the wrong sign where couplings compete.", "With the same couplings, quantum spins S would have mean-field and Curie–Weiss temperatures (S + 1)/S times as large as these classical ones.", "The remaining notes are on the crystal's structure and ground state.", "r²SCAN can choose the wrong magnetic order, or give one to a crystal that really has none."], "caution": "Some of these results are doubtful; see the notes after them.", "values": {"neel_temperature_K": null}, "structure": {"cell": {"a": 14.133, "b": 5.605, "c": 5.138}, "sites": [["Cu", "4c", 0, 0.1694, 0.25], ["Nb", "8d", 0.1594, 0.3151, 0.7106], ["O", "8d", 0.0843, 0.09, 0.8449], ["O", "8d", 0.0919, 0.399, 0.3918], ["O", "8d", 0.2408, 0.3687, 0.0366]], "relaxed_in": "r²SCAN", "starting_structure": "a measured one from the Crystallography Open Database"}, "ground_state": {"method": "r²SCAN", "program": "dft", "energy_above_hull_meV_per_atom": 6, "magnetic_order": "antiferromagnetic"}, "notes_on_the_results": {"notes": ["This fit gave KCuF₃ five times its measured temperature, so with spins on Cu none of the figures below is given as a value.", "They are fitted to E = −Σ J e·e over pairs of unit vectors, so a positive J favours parallel spins. There are 5 couplings, out to 7.6 Å, which take in those of longer bonds. Of the couplings, 2 are too small to tell from none, and taken as none. The fit misses the energies by 0.05 meV per spin, where those energies span 4.7 meV per spin. So large a misfit could hide weak couplings that matter, so the results are rough. The spins are Cu 1.0 μB, by the orders' net moments.", "The chief couplings in meV, each with the first atom's number of such neighbours and how their spins lie: Cu–Cu −1.20 (2 at 3.19 Å, opposed), −1.10 (2 at 4.51 Å, opposed), −0.13 (2 at 5.14 Å, parallel).", "All of one atom's couplings add up to: Cu +4.32 meV. In such a sum each counts as positive where it favours this order. In the model, parallel spins lie 4.6 meV per spin above this order, with the structure held.", "In the model this order is stable against every small turn, so no spiral, canting or other order lies lower.", "In a classical Monte Carlo (UppASD) it orders at 6.8 K, against 17 K in mean field. Its layers or chains are hardly coupled, or their couplings cancel, and a lone layer or chain of such spins never quite orders. So the Monte Carlo's figure is only an estimate: the temperature at which the order spreads across the finite sample that was simulated, or across one of its layers. Whether and where the real crystal orders would depend on its anisotropy and on quantum fluctuations, which are left out. The Curie–Weiss temperature is −19 K.", "Magnons, by UppASD's linear spin-wave theory without anisotropy: their band is 9.2 meV wide, and long waves travel at 3.9 km/s in the fastest direction. The long waves' speed in the slowest direction couldn't be settled.", "The remaining notes are on the crystal's structure and ground state.", "Without a U, the gap in r²SCAN of a compound with moments on an open d shell can be several times too narrow."]}, "run_times": {"this_property": ["r²SCAN single point, 3 runs (36 atoms, 24 k-points, spin-polarised): 2.1 to 3.2 min each on 4 vCPUs (AMD EPYC), summing to 8.4 min.", "r²SCAN single point, 10 runs (spin-polarised): from 22 s to 95 s (both of those: 72 atoms, 16 k-points) on 16 vCPUs, summing to 8.1 min.", "UppASD, classical Heisenberg Monte Carlo temperature scan with the model's ground state and spin waves (4 spins and 12 couplings per cell, supercells of some thousands of spins): 37 s on 16 vCPUs (Intel Xeon).", "Together these used 2.9 vCPU-hours."]}}